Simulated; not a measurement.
{"formula": "Sc2MgIn", "space_group": "Fm-3m", "property": "magnetic moments under pressure", "method": {"name": "r²SCAN, from cells of slightly less and more volume with the shape and atoms relaxed, at 0 K", "program": "dft", "known_error": "In our tests of r²SCAN on three strongly magnetic metals, the net moment's fall with pressure was within 12% of the measured one in two of them, but three times too small in YFe₂, and in 29 crystals whose d ln m/d ln V was 1 or more, another meta-GGA found no magnetic order in half, and typically differed by a factor of two in the rest."}, "caution": "The crystal's structure or ground state is in some doubt; see the notes after the results.", "structure": {"cell": {"a": 7.102}, "sites": [["Sc", "8c", 0.25, 0.25, 0.25], ["Mg", "4a", 0, 0, 0], ["In", "4b", 0.5, 0.5, 0.5]], "relaxed_in": "r²SCAN", "starting_structure": "a calculated one from the Materials Project"}, "values": {"log_moment_slope_with_log_volume": 2.02, "hydrostatic_bulk_modulus_GPa": 64.0}, "ground_state": {"method": "r²SCAN", "program": "dft", "energy_above_hull_meV_per_atom": 5, "magnetic_order": "antiferromagnetic", "kind_of_order_is_decided_in_this_method": false}, "notes_on_the_results": {"notes": ["With 2% less and more volume (steps of 0.02 in ln V), and the shape and atoms relaxed, in the same magnetic order, the pressure changes by +1.33 and −1.23 GPa, which is a bulk modulus of 64.0 GPa.", "The integral of the spin density's size, which is 0.21 μB per atom, changes by −4.07% when squeezed and by +4.00% when stretched, so d ln m/d ln V is 2.02.", "The remaining notes are on the crystal's structure and ground state.", "The crystal lies 5 meV per atom above another structure of this formula, one from OQMD in space group Cmcm.", "The magnetic order is undecided, since the lowest states are too close to rank with confidence. DFT often gives a metal weak moments that the real one lacks, so this one's may not be real.", "In its magnetic order, a distortion strains the crystal by up to 2.6%, which is averaged out in the structure that is given."]}, "run_times": {"this_property": ["r²SCAN relaxation in a fixed cell, 7 runs (8 atoms, 490 k-points, spin-polarised, 1 step): 10 to 22 s each on 16 vCPUs (Intel Xeon), summing to 94 s."]}}